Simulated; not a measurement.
{"formula": "MgTiMo(PO4)3", "space_group": "R3c", "property": "refractive index and optical absorption", "method": {"name": "r²SCAN+U by independent particles, moved to HSE06's gap, without excitons, local fields, phonons or spin–orbit coupling", "program": "dft", "known_error": "We have no test on magnets, and in our tests on 54 other crystals with direct gaps over 1.2 eV, it missed the refractive index measured below the gap by 3% on average."}, "notes": ["In a magnet one shift for all transitions is crude, and those within an ion's own shell, which colour many such crystals, are missing.", "The onsets share the error of HSE06's gap. In our one test on a magnet of a 4d or 5d metal HSE06's gap was about 2 eV wider than the measured one, and in 44 magnetic insulators of 3d metals it missed by 0.7 eV on average.", "Coordinates of k are in the reciprocal axes of the conventional cell.", "The remaining notes are on the crystal's structure and ground state.", "The gap in r²SCAN+U may be too narrow, but a U on Mo or W can also open a gap in a crystal that is really a metal.", "r²SCAN+U can choose the wrong magnetic order, or give one to a crystal that really has none."], "caution": "Some of these results are doubtful; see the notes after them.", "structure": {"cell": {"a": 8.663, "c": 20.751}, "sites": [["Mg", "6a", 0, 0, -0.0015], ["Ti", "6a", 0, 0, 0.1441], ["Mo", "6a", 0, 0, 0.3573], ["P", "18b", 0.0084, 0.3013, 0.2489], ["O", "18b", 0.0111, 0.1877, 0.9246], ["O", "18b", 0.0246, 0.2152, 0.3088], ["O", "18b", 0.1434, 0.4782, 0.8555], ["O", "18b", 0.1736, 0.4886, 0.2389]], "relaxed_in": "r²SCAN+U (U = 1.4 eV on Ti and 2.7 eV on Mo)", "starting_structure": "a calculated one from the Materials Project"}, "values": {"refractive_index_at_long_wavelengths": 1.88, "electronic_permittivity": 3.55, "refractive_index_at_589_nm": 2.05, "refractive_index_at_589_nm_by_polarisation": {"across c": 1.86, "along c": 2.44}, "birefringence_at_long_wavelengths": 0.099, "birefringence_at_589_nm": 0.577, "abbe_number": null, "onset_of_direct_absorption_at_1_per_μm_eV": 1.45, "onset_above_band_gap_eV": 0.05, "onset_of_direct_absorption_at_10_per_μm_eV": 2.12, "direct_absorption_at_589_nm_per_μm": 8.5, "efficiency_of_an_ideal_solar_cell_0.5_μm_thick_by_direct_absorption_percent": 21.4}, "ground_state": {"method": "r²SCAN+U", "program": "dft", "energy_above_hull_meV_per_atom": 34, "magnetic_order": "ferromagnetic", "kind_of_order_is_decided_in_this_method": false}, "notes_on_the_results": {"notes": ["Every transition is moved up by 0.14 eV, which makes the least direct gap 1.40 eV, as in HSE06. That is also its band gap.", "The transition across r²SCAN+U's least direct gap, at the zone-boundary point k = (0, 0.5, 1), is forbidden or nearly so: its Kane energy 2|p|²/m is under 0.01 eV. No transition at that point up to 3.0 eV higher has a mean Kane energy of 1 eV.", "The polarisations' onsets lie close together: their spread, from where one reaches 1 per μm to where all do, is 0.01 eV.", "Up to 8 eV, the mean ε₂, smoothed by 0.1 eV, has 5 peaks, of which the lowest in energy and the most prominent are 1.2 at 1.7 eV, 0.95 at 2.1 eV, 2.3 at 4.1 eV and 2.3 at 7.2 eV.", "Light of 589 nm lies above the direct gap, so the index there is the real part of a complex one, which we haven't tested and which can change fast with the wavelength. The mean index rises by 0.0566 from 656 to 486 nm, for an Abbe number of 18.2, which doesn't count, since the crystal absorbs at or near those wavelengths.", "The mean indices, the absorption, its onsets and the efficiency are from n and k averaged over the three principal polarisations, whose permittivities are the eigenvalues of the complex tensor. The electronic permittivity is the mean of those eigenvalues in the static limit, and so needn't be the mean index squared. At 589 nm the three polarisations have indices of 1.86, 1.86 and 2.44, and coefficients 4πk/λ of 0.77, 0.77 and 24 per μm. Where the polarisations differ much, a real film or powder can be far from their mean, depending on its grains' size and orientation.", "Sunlight (AM1.5G) offers 32.7 mA/cm² above the band gap of 1.40 eV, of which a film 500 nm thick on a mirror, with no reflection at its front, absorbs 21.2. With only the radiative loss of a perfect absorber with that gap, a film's efficiency would be 21.4%.", "HSE06 can hold up moments and open a false gap in a compound of a 4d or 5d metal that is really a metal, as many ruthenates and molybdates are.", "The remaining notes are on the crystal's structure and ground state.", "The magnetic order is undecided, since the lowest states are too close to rank with confidence.", "The gap depends on the order: in r²SCAN+U and on the same k-points, another state, with opposed spins and no net moment, has a gap that is 0.17 eV wider."]}, "run_times": {"this_property": ["HSE06 single point with band energies (36 atoms, 16 k-points, bands at 2 k-points, spin-polarised): 1.7 min on 16 vCPUs (Intel Xeon).", "PBEsol+U single point (36 atoms, 9 k-points, spin-polarised): 21 s on 4 vCPUs (Intel Xeon 6975P-C).", "HSE06 single point (36 atoms, 16 k-points, spin-polarised): 2.2 min on 16 vCPUs (AMD EPYC).", "r²SCAN+U single point with independent-particle optics (36 atoms, 108 k-points, 246 bands, k·p interpolation between the k-points, spin-polarised): 1.7 min on 16 vCPUs (AMD EPYC).", "r²SCAN+U single point with independent-particle optics (36 atoms, 108 k-points, 1 k-point for the optics, 65 empty bands, spin-polarised): 70 s on 16 vCPUs (AMD EPYC).", "Together these used 1.8 vCPU-hours."]}}